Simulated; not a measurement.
{"formula": "LaAgC", "space_group": "C2/m", "property": "electric field gradients and quadrupole couplings", "method": {"name": "r²SCAN", "program": "dft", "known_error": "In our tests on 74 crystals, 83 quadrupole couplings of various elements lay typically 10% from the measured ones, and within 25% four times in five, though small ones can be far off."}, "notes": ["The gradients are for atoms at rest. Vzz is the tensor's principal value of largest size. A coupling is the size of eQVzz/h, for the isotope's tabulated quadrupole moment Q (Stone, IAEA, INDC(NDS)-0833, 2021)."], "caution": "Some of these results are doubtful; see the notes after them.", "structure": {"cell": {"a": 8.359, "b": 4.143, "c": 7.449, "beta": 104.1}, "sites": [["La", "4i", 0.1066, 0, 0.3112], ["Ag", "4i", 0.3526, 0, 0.0367], ["C", "4i", 0.4197, 0, 0.4588]], "relaxed_in": "r²SCAN", "starting_structure": "a calculated one from the Alexandria database"}, "values": {"sites": {"La": {"Vzz_1e21_V_per_m2": -7.46, "asymmetry": 0.2, "Vzz_axis": "towards a neighbouring C", "isotope": "139La", "quadrupole_coupling_size_MHz": 37.2, "highest_NQR_line_MHz": 7.93}, "Ag": {"Vzz_1e21_V_per_m2": 9.47, "asymmetry": 0.56}, "C": {"Vzz_1e21_V_per_m2": -4.66, "asymmetry": 0.04}}}, "ground_state": {"method": "r²SCAN", "program": "dft", "energy_above_hull_meV_per_atom": 47, "magnetic_order": "none"}, "notes_on_the_results": {"notes": ["At Ag and C, a coarser mesh of k-points may change the gradient by up to a quarter, or by 0.04 × 10²¹ V/m² where it is small."]}, "run_times": {"this_property": ["r²SCAN single point with electric field gradients, 2 runs (6 atoms): 14 s (1,512 k-points) and 45 s (3,456 k-points) on 16 vCPUs (Intel Xeon)."]}}